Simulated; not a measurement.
{"title": "Selective deposition: a molecule's loss from a full layer of SiMe₂(nBu)(NMe₂) [butyl(dimethylamino)dimethylsilane] on amorphous SiO₂ with 4.1 OH per nm², by heat", "notation": "A star marks what is bound to the surface. Where an atom or a bond is called the face's, it may be the layer's.", "scope": "Only a few sorts of loss were searched, and “the by-product” is whatever leaves the layer. The molecule's going back as it came isn't among them. A step that takes a proton of the face's was tried only for a molecule with one nearby. No other isomer of what leaves was searched.", "series": [{"series": "Selective deposition: a molecule's loss from a layer of SiMe₂(nBu)(NMe₂) [butyl(dimethylamino)dimethylsilane] on each surface, by heat", "what_changes": "the surface"}, {"series": "Selective deposition: a molecule's loss from a layer of each inhibitor on amorphous SiO₂ with 4.1 OH per nm², by heat", "what_changes": "the inhibitor"}], "method": {"slab": "The slab was cut from a glass that the learned potential PET-MAD-S 1.6 quenched from the melt, and that r²SCAN+rVV10 relaxed to zero stress. Its lower part is held, and the cut bonds there are capped with H or OH. That potential chose which silanols to condense, and annealed the top, and r²SCAN+rVV10 then chose among several forms. It carries a layer of SiC₆H₁₅ from SiMe₂(nBu)(NMe₂), held by Si–O bonds, in place of some of the face's H (SiMe₂(nBu)(NMe₂) + H* → SiC₆H₁₅* + C₂H₇N), with 3 in the cell, or 2.1 per nm². Learned potentials proposed that packing, and it's full by our own criterion. For each sort of loss up to three molecules were tried, from the half that the potential finds better held (or the nearest pairs, for a disulfide), and the easiest is given. A weaker one may go sooner, and the last ones later. For this record DFT relaxed all but the 34 held atoms of the slab's 164 (Si₃₂C₁₈H₅₄O₆₀), in a periodic cell of 12.05 by 12.04 Å at 91° (1.45 nm²) that is 30 Å high.", "dft": "Plane-wave PAW DFT, with a cutoff of 540 eV (around which the plane waves fade out), the Γ point alone, Gaussian smearing of 0.01 eV and a dipole correction. Each gas is one molecule in a box, at the same cutoff. Structures were converged on r²SCAN+rVV10's own forces, to 0.03 eV/Å unless a doubt says otherwise, by our optimiser, in which a learned potential only chooses the next point. Each energy is then a single point with a search for lower electronic states, magnetic ones included. The values in HSE06-D3(BJ), optB88-vdW, rev-vdW-DF2 and ωB97M-V are such single points on r²SCAN+rVV10's structures, and not those methods' own minima or saddles.", "search_for_reactions": "The sorts of reaction were chosen by rule, from the molecule's groups and the face's sites. Each was searched with the potential PET-MAD (PET-MAD-S 1.6, learned from r²SCAN without spin), with D3(BJ) added, from many conformers at a few sites of each kind, by climbing from half-made bonds and by driving them. DFT followed the likeliest paths of the likeliest sorts, going by their tops and by how firmly their products are held. A product is its own path's, and a lower one may lie at another site. A saddle has a negative curvature in DFT, and was followed down on both sides. No barrier was searched for between the layer and a path's own start. A lower path, or another reaction altogether, may exist.", "warnings": "The optimiser's points go through the program's interface for dynamics, which can warn of a trajectory's energy whenever the search jumps to an unrelated structure. A real change of electronic state at a given structure shows against its single point, and is then listed as a doubt.", "states": "All of these are r²SCAN+rVV10's, unless a key names another method. An atom's number is its place in the cell, and a bonded neighbour is any atom within about 1.3 times the sum of the covalent radii, which at a saddle can be a mere contact. Energies count from the surface before the step, with any arriving gas far away. An imaginary wavenumber is from DFT's curvature along a direction that the optimiser's model gave, so its size is a lower limit. A slab's gap and edges are those of the whole thin slab at its k-points, surface states and underside included, so they aren't the material's own. Where a molecule has no bound empty level, its LUMO is a state of its box. The dipole is the whole cell's, and is positive where its positive end is on top. Positions are those of the molecule and the atoms that hold it, with the vacuum along +z."}, "known_errors": ["This method's transition states missed our check against measurements: r²SCAN+rVV10 put 18 of 19, mostly of small molecules on silicon and metals, lower against the gas than experiments do, and was off by 0.38 eV on average (76% of their mean size, or 3.7 decades in a rate at 250 °C), and rev-vdW-DF2 by 0.30 eV (59%). A second check judged r²SCAN+rVV10's mean errors by pass marks that we fixed beforehand. Its measurements are mostly of small molecules, and its desorptions mostly of weakly bound ones, near 200 K. The 55 free-energy barriers to desorption from metals were 22% off, mostly too high, which passes, but is no better than guessing one value for all (rev-vdW-DF2 was 30% off, mostly too low, and misses). Without Au and Ag r²SCAN+rVV10's error is 32%, which would miss. The 31 on bare oxides and graphite were 18% off, which passes (rev-vdW-DF2 was 29% off, and misses). The 20 prefactors of desorption were 1.5 decades off, mostly too high, which only just passes, but is no better than guessing one value for all. The 16 free-energy barriers to a first reaction on metals were 26% off, mostly too low, which misses (rev-vdW-DF2 was 26% off, mostly too low, and misses). The 14 free-energy barriers to a layer's decomposition on metals were 51% off, mostly too high, which misses, and is no better than guessing one value for all (rev-vdW-DF2 was 50% off, and misses). The worst was four times too high, in a perfect layer that left its fragments no free site, and 3 more layers gave no value. The 10 chances that a precursor reacts at a collision were 4.2 decades off, too high in 8, which misses, and is no better than guessing one value for all (rev-vdW-DF2 was 4.0 decades off, too high in 8, and misses). About half of those references are our estimates from the dose that saturates a face, whereas the calculation is for its best site. The 12 chances that H₂ or CH₄ reacts at a collision with a metal were 1.6 decades off, too high in 12, which passes (rev-vdW-DF2 was 1.0 decades off, too high in 10, and passes). The 43 full layers' densities were 27% off, which misses. On metals the outcome was right for 42 of 43 molecules that react on heating, and 18 of 27 that leave whole, which misses. Another 5 of its slowest cases hadn't ended. No rate was checked for a precursor of Mo, Ru or Hf, on a native oxide, or for any precursor on a layer.", "Outside the rates, energies are electronic ones, extrapolated to no smearing, with no zero-point, thermal or entropy terms and no spin–orbit coupling. They hold for this slab and coverage, and the slab's size wasn't varied for this case.", "The layer is one small, perfect patch, and its neighbours' rearranging adds noise to every energy. A molecule beside a gap, a step or an earlier loss may go much sooner. One that has made further bonds to the face or to its neighbours, which this layer leaves out, may go much later.", "These are calculated steps on ideal slabs, and no forecast of whether or where a film grows, even where the methods agree. A rule that we built on such steps called 22 of 50 published cases of selective deposition rightly (44%), where always saying “no selectivity” gets 25.", "The SiO₂ slab isn't in its lowest form. The values here count from the slab as it was prepared, unless they say otherwise."], "doubts": ["This is one patch of 1.5 nm² of one glass, whose sites differ from each other and from other patches'. It has strained small rings, and hollows about 5 Å deep."], "reactions": [{"sort": "leaving with a proton of the face's", "equation": "C₆H₁₅OSi* + H* → C₆H₁₆OSi", "reacting_bonds": {"where_the_path's_search_began": "with the proton of an OH bonded to one Si, for the second molecule that was tried", "bonds_to_form": ["H95–O98", "O94–Si79"], "bonds_to_break": ["O94–H95", "O98–Si79"]}, "outcome": "One saddle was found on the path.", "doubts": ["Some of these results are doubtful; see the notes after them."], "values": [{"quantity": "energy of the highest saddle, from the surface before it", "eV": {"r²SCAN+rVV10": 2.04, "HSE06-D3(BJ)": 1.98, "optB88-vdW": 1.91, "rev-vdW-DF2": 1.84, "ωB97M-V": 2.04}, "agreement": "The slab's 5 methods with dispersion agree on the sign, and span 0.20 eV, or 10% of r²SCAN+rVV10's value."}, {"quantity": "reaction energy with all the products on the surface, from the surface before it", "eV": {"r²SCAN+rVV10": 2.03, "HSE06-D3(BJ)": 1.96, "optB88-vdW": 1.9, "rev-vdW-DF2": 1.82, "ωB97M-V": 2.03}, "agreement": "The slab's 5 methods with dispersion agree on the sign, and span 0.21 eV, or 10% of r²SCAN+rVV10's value."}, {"quantity": "reaction energy with the by-product in the gas, from the surface before it", "eV": {"r²SCAN+rVV10": 2.97, "HSE06-D3(BJ)": 3.0, "optB88-vdW": 3.21, "rev-vdW-DF2": 2.71, "ωB97M-V": 3.1}, "agreement": "The slab's 5 methods with dispersion agree on the sign, and span 0.50 eV, or 17% of r²SCAN+rVV10's value."}, {"quantity": "desorption energy of the by-product, which includes the surface's relaxation afterwards, with no barrier searched for", "eV": {"r²SCAN+rVV10": 0.94, "HSE06-D3(BJ)": 1.05, "optB88-vdW": 1.31, "rev-vdW-DF2": 0.88, "ωB97M-V": 1.07}, "agreement": "The slab's 5 methods with dispersion agree on the sign, and span 0.43 eV, or 46% of r²SCAN+rVV10's value."}], "notes": ["Where two minima follow each other on the path, the saddle between them wasn't located. They can differ in conformation or in bonding."], "states": [{"state": "the path's start", "is": "a minimum", "energy_eV": 0.0, "lengths_Å": {"H95–O98": 2.08, "O94–Si79": 3.04, "O94–H95": 0.97, "O98–Si79": 1.61}}, {"state": "intermediate 1", "is": "a minimum", "energy_eV": 1.65, "lengths_Å": {"H95–O98": 0.99, "O94–Si79": 1.85, "O94–H95": 1.77, "O98–Si79": 1.82}}, {"state": "the saddle", "is": "a saddle", "energy_eV": 2.04, "lengths_Å": {"H95–O98": 0.96, "O94–Si79": 1.69, "O94–H95": 2.14, "O98–Si79": 2.66}, "angles_deg": {"O94–H95–O98": 106, "Si79–O98–H95": 91, "H95–O94–Si79": 95, "O98–Si79–O94": 68}, "imaginary_wavenumber_per_cm": 45, "bonded_neighbours_Å": {"Si79": "O68 1.65, O80 1.65, O70 1.67, O94 1.69, Si72 2.37", "O94": "Si72 1.65, Si79 1.69", "H95": "O98 0.96", "O98": "H95 0.96, Si99 1.67"}, "bader_charges_e": {"Si79": 3.31, "O94": -1.66, "H95": 0.61, "O98": -1.44}, "gap_eV": {"r²SCAN+rVV10": 5.2, "HSE06-D3(BJ)": 6.12}, "dipole_e_Å": -0.02, "other_bonds_since_the_reactants": "Si72–Si79 formed"}, {"state": "the path's end", "is": "a minimum", "energy_eV": 2.03, "lengths_Å": {"H95–O98": 0.96, "O94–Si79": 1.67, "O94–H95": 2.27, "O98–Si79": 3.01}, "bonded_neighbours_Å": {"Si79": "O80 1.64, O68 1.64, O70 1.66, O94 1.67, Si72 2.35", "O94": "Si72 1.66, Si79 1.67", "H95": "O98 0.96", "O98": "H95 0.96, Si99 1.66"}, "bader_charges_e": {"Si79": 3.31, "O94": -1.66, "H95": 0.6, "O98": -1.44}, "gap_eV": {"r²SCAN+rVV10": 5.04, "HSE06-D3(BJ)": 5.96}, "dipole_e_Å": -0.13, "other_bonds_since_the_reactants": "Si72–Si79 formed"}, {"state": "the surface after the step", "is": "a minimum", "lengths_Å": {"O94–Si79": 1.66}, "bonded_neighbours_Å": {"Si79": "O68 1.64, O80 1.64, O94 1.66, O70 1.66, Si72 2.34", "O94": "Si79 1.66, Si72 1.67"}, "bader_charges_e": {"Si79": 3.31, "O94": -1.66}, "gap_eV": {"r²SCAN+rVV10": 5.12, "HSE06-D3(BJ)": 6.0}, "band_edges_from_the_vacuum_eV": {"r²SCAN+rVV10": {"highest_filled": -6.71, "lowest_empty": -1.59}, "HSE06-D3(BJ)": {"highest_filled": -7.34, "lowest_empty": -1.35}}, "dipole_e_Å": -0.18, "other_bonds_since_the_reactants": "Si72–Si79 formed"}, {"state": "the leaving gas", "is": "a molecule of SiC₆H₁₆O", "lengths_Å": {"H95–O98": 0.96}, "bonded_neighbours_Å": {"H95": "O98 0.96", "O98": "H95 0.96, Si99 1.66"}, "bader_charges_e": {"H95": 0.58, "O98": -1.43}, "homo_lumo_gap_eV": {"r²SCAN+rVV10": 6.27, "HSE06-D3(BJ)": 6.63}}], "positions_Å": {"the saddle": "O68 11.61 6.33 13.15; O70 9.49 7.59 14.54; Si72 8.62 6.16 14.56; Si79 10.92 6.74 14.59; O80 12.03 7.73 15.30; O94 10.02 5.33 14.86; H95 10.98 4.86 16.71; O98 11.55 5.61 16.91; Si99 12.78 5.39 18.02; C100 12.03 5.05 19.70; H101 12.81 4.97 20.46; H102 11.35 5.85 19.99; H103 11.46 4.12 19.71; C104 13.71 7.00 18.04; H105 14.51 6.98 18.79; H106 13.05 7.84 18.26; H107 14.18 7.19 17.07; C108 16.25 3.55 14.37; C109 15.31 3.15 15.49; C110 14.63 4.34 16.16; C111 13.85 3.98 17.42; H112 17.13 4.07 14.77; H113 15.77 4.23 13.67; H114 16.61 2.69 13.82; H115 15.85 2.57 16.25; H116 14.53 2.48 15.10; H117 13.97 4.82 15.42; H118 15.39 5.09 16.40; H119 13.20 3.12 17.21; H120 14.54 3.65 18.21", "the surface after the step": "O68 11.59 6.38 13.07; O70 9.49 7.72 14.41; Si72 8.64 6.29 14.60; Si79 10.90 6.85 14.48; O80 12.05 7.67 15.32; O94 10.06 5.51 14.98"}, "notes_on_the_results": {"doubts": ["Its top has no imaginary vibration among the atoms that were moved, so it's very flat, or needs more of the face to move.", "O94–H95 parted between the path's start and intermediate 1, where no saddle was located, so the saddles given are those of other parts of the step.", "Intermediate 1 lies 1.65 eV above the path's start. No path up to it was converged, so a higher saddle may lie there."]}}], "rates": {"about": "Rates are by transition-state theory, from each named method's energies on r²SCAN+rVV10's structures, with a value for each temperature. The spread is the range of the methods' logarithms. rev-vdW-DF2 and optB88-vdW are close kin, so their agreement shows little. Gases are ideal, with their translation, rigid rotation, symmetry number and spin. Calculated vibrations are r²SCAN+rVV10's harmonic ones, of the whole molecule and of the surface's light atoms that it engages. A small imaginary one counts as real, and any under 50 cm⁻¹ is raised to that. Estimated vibrations come from a rule of ours, which turns a gas's rigid motions into soft vibrations and is fitted to calculated ones, so their prefactors are only typical ones. On 919 calculated states, most of them outside that fit, it misses the free energy's thermal part by 12% on average (about 13-fold in a rate at 280 °C), and by far more with bulky ligands, so it's shifted to match a like calculated state where there is one. Every site is taken to cover 0.2 nm², to match the calculated one, to ignore its neighbours and to trap each molecule that strikes it while it's empty. Desorption follows from that by detailed balance. “At once” marks a constant over kT/h, about 10¹³ s⁻¹, where this theory fails and no spread is given. A reaction's rate is how fast an unreacted site is converted for good, if that were its only reaction. A layer's group that leaves as a molecule counts as lost only once it's in the gas. Tunnelling, other conformers and a weakly bound molecule's free gliding are left out, so the spread isn't the whole error. These are single steps on an ideal face, and not rates of growth.", "celsius": [150, 250, 350, 450], "reactions": [{"equation": "C₆H₁₅OSi* + H* → C₆H₁₆OSi", "vibrations": "calculated and estimated", "over_its_transition_state": {"log10_prefactor_per_second_at_250_C": 13.5, "arrhenius_activation_energy_eV_at_250_C": {"r²SCAN+rVV10": 2.08, "rev-vdW-DF2": 1.88, "optB88-vdW": 1.95, "HSE06-D3(BJ)": 2.03, "ωB97M-V": 2.08}, "log10_rate_constant_per_second": {"r²SCAN+rVV10": [-11.3, -6.6, -3.4, -1.0], "rev-vdW-DF2": [-9.0, -4.7, -1.8, 0.4], "optB88-vdW": [-9.8, -5.3, -2.3, -0.1], "HSE06-D3(BJ)": [-10.7, -6.1, -2.9, -0.6], "ωB97M-V": [-11.3, -6.6, -3.4, -1.0], "spread": [2.3, 1.9, 1.6, 1.4]}}, "log10_reverse_rate_constant_per_second": {"r²SCAN+rVV10": [10.9, 11.0, 11.1, 11.2], "rev-vdW-DF2": [10.8, 11.0, 11.1, 11.2], "optB88-vdW": [10.9, 11.0, 11.1, 11.2], "HSE06-D3(BJ)": [10.7, 10.9, 11.1, 11.2], "ωB97M-V": [10.9, 11.1, 11.2, 11.3], "spread": [0.2, 0.2, 0.1, 0.1]}, "desorption_of_its_by_product": {"log10_prefactor_per_second_at_250_C": 17.9, "arrhenius_activation_energy_eV_at_250_C": {"r²SCAN+rVV10": 0.84, "rev-vdW-DF2": 0.78, "optB88-vdW": 1.21, "HSE06-D3(BJ)": 0.94, "ωB97M-V": 0.96}, "log10_rate_constant_per_second": {"r²SCAN+rVV10": [7.9, 9.9, 11.1, 12.0], "rev-vdW-DF2": [8.6, 10.4, 11.6, 12.4], "optB88-vdW": [3.5, 6.3, 8.1, 9.4], "HSE06-D3(BJ)": [6.7, 8.9, 10.3, 11.3], "ωB97M-V": [6.4, 8.6, 10.1, 11.2], "spread": [5.1, 4.1, 3.5, 3.0]}}, "log10_rate_per_site_per_second": {"r²SCAN+rVV10": [-14.3, -7.8, -3.7, -1.1], "rev-vdW-DF2": [-11.2, -5.3, -1.9, 0.3], "optB88-vdW": [-17.1, -10.1, -5.3, -1.9], "HSE06-D3(BJ)": [-14.7, -8.1, -3.7, -0.9], "ωB97M-V": [-15.8, -9.0, -4.5, -1.4], "spread": [5.9, 4.8, 3.4, 2.2]}}]}, "run_times": ["r²SCAN+rVV10 relaxation, with the learned potential PET-MAD choosing the steps, 2 runs (140 to 164 atoms): 65 to 126 s each on 16 vCPUs (Intel Xeon).", "r²SCAN+rVV10 single point, with a search for lower electronic states, 6 runs (140 to 164 atoms): 64 to 89 s each on 16 vCPUs (AMD EPYC, Intel Xeon).", "search for the step's paths with the learned potential PET-MAD and D3(BJ) (164 atoms): 4,446 s on 32 vCPUs (Intel Xeon).", "r²SCAN+rVV10 search for saddles and their ends in the DFT code, with the learned potential PET-MAD choosing the steps (164 atoms): 890 s on 16 vCPUs (AMD EPYC).", "r²SCAN+rVV10 relaxation of a molecule in the DFT code, with the learned potential PET-MAD choosing the steps (24 atoms): 74 s on 8 vCPUs (AMD EPYC).", "r²SCAN+rVV10 single point of a molecule in the DFT code, with a search for lower electronic states (24 atoms): 60 s on 8 vCPUs (AMD EPYC).", "rev-vdW-DF2 single point of a molecule in the DFT code, with a search for lower electronic states (24 atoms): 35 s on 8 vCPUs (AMD EPYC).", "optB88-vdW single point of a molecule in the DFT code, with a search for lower electronic states (24 atoms): 31 s on 8 vCPUs (AMD EPYC).", "HSE06-D3(BJ) single point of a molecule in the DFT code, with a search for lower electronic states (24 atoms): 27 s on 16 vCPUs (AMD EPYC).", "ωB97M-V single point of a molecule in the DFT code, with a search for lower electronic states (24 atoms): 210 s on 16 vCPUs (Intel Xeon).", "rev-vdW-DF2 single point, with a search for lower electronic states (164 atoms): 41 s on 16 vCPUs (AMD EPYC).", "optB88-vdW single point, with a search for lower electronic states (164 atoms): 49 s on 16 vCPUs (AMD EPYC).", "HSE06-D3(BJ) single point, with a search for lower electronic states (164 atoms): 300 s on 16 vCPUs (Intel Xeon).", "ωB97M-V single point, with a search for lower electronic states (164 atoms): 2,650 s on 16 vCPUs (Intel Xeon).", "rev-vdW-DF2 single points on 3 structures in the DFT code, with a search for lower electronic states (164 atoms): 143 s on 16 vCPUs (AMD EPYC).", "optB88-vdW single points on 3 structures in the DFT code, with a search for lower electronic states (164 atoms): 130 s on 16 vCPUs (AMD EPYC).", "HSE06-D3(BJ) single points on 3 structures in the DFT code, with a search for lower electronic states (164 atoms): 1,905 s on 16 vCPUs (Intel Xeon).", "ωB97M-V single points on 3 structures in the DFT code, with a search for lower electronic states (164 atoms): 5,247 s on 16 vCPUs (Intel Xeon).", "r²SCAN+rVV10 force constants by finite differences in the DFT code, 7 runs (140 to 164 atoms): 142 to 3,757 s each on 16 vCPUs (AMD EPYC, Intel Xeon).", "r²SCAN+rVV10 force constants by finite differences in the DFT code (24 atoms): 2,230 s on 8 vCPUs (Intel Xeon)."]}